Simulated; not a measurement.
{"formula": "Ce3Ga", "space_group": "Pm-3m", "property": "surface energy and work function", "of": {"face": "(1 0 0)", "terminations": ["2 Ce, with CeGa at 2.35 Å beneath it as cut", "CeGa, with 2 Ce at 2.35 Å beneath it as cut"]}, "method": {"name": "r²SCAN on a slab", "program": "dft"}, "notes": ["The cut breaks 18.1 Ce–Ce (3.32 Å) and 18.1 Ce–Ga (3.32 Å) bonds per nm², for the two new faces together.", "The slab's two sides differ, so its energy and stress are their means, and any pair of numbers is in the order of the terminations.", "The slab is bare and stoichiometric. A learned potential (PET-OMat) chose its cut and starting positions, from which r²SCAN relaxed it, with its middle held.", "The remaining notes are on the crystal's structure and ground state.", "r²SCAN leaves the 4f electron of trivalent Ce at the Fermi level, which can make an insulator a metal. A partly filled 4f shell has several states in r²SCAN, and a calculation can end in one that is up to 0.1 eV per atom above the lowest.", "r²SCAN can give a metal moments that are too large, or that the real one lacks, and can choose the wrong order."], "caution": "Some of these results are doubtful; see the notes after them.", "structure": {"cell": {"a": 4.7}, "sites": [["Ce", "3c", 0, 0.5, 0.5], ["Ga", "1a", 0, 0, 0]], "relaxed_in": "r²SCAN", "starting_structure": "a calculated one from the Materials Project", "slab": {"atoms": 12, "thickness_A": 14.1, "surface_cell": {"a": 4.7, "b": 4.7, "gamma": 90.0}}}, "values": {"mean_surface_energy_J_per_m2": null, "work_function_eV": null}, "ground_state": {"method": "r²SCAN", "program": "dft", "energy_above_hull_meV_per_atom": 3, "magnetic_order": "ferromagnetic"}, "notes_on_the_results": {"notes": ["Those differ slightly, which adds to the error of any difference between the runs, and can by itself fail a check.", "The slab, or the cell that it's set against, may not have kept the crystal's state of spins and orbitals. So its figures are unreliable, and none is given as a value.", "The remaining notes are on the crystal's structure and ground state.", "Learned potentials relaxed some other structures of this formula and put them higher, and DFT didn't calculate them, so one may still be lower."], "on_the_method": {"known_error": "None applies, since it gives no value."}}, "run_times": {"this_property": ["The learned potential PET-OMat, first guess at the structure, which DFT may not use (4 atoms): 6 s on 4 vCPUs (Intel Xeon).", "The learned potential PET-OMat, screening and relaxations of candidate slabs, 3 runs (at most 96 atoms): from 32 s (1 face) to 2.1 min (9 faces) on 16 vCPUs, summing to 3.5 min.", "r²SCAN relaxation in a fixed cell, with its SCF unconverged (12 atoms, 64 k-points, spin-polarised, cell with vacuum): 8.9 min on 16 vCPUs (Intel Xeon).", "r²SCAN relaxation in a fixed cell (12 atoms, 64 k-points, spin-polarised, cell with vacuum, 9 steps): 9.8 min on one H100 GPU.", "r²SCAN relaxation in a fixed cell (24 atoms, 32 k-points, spin-polarised, cell with vacuum, 6 steps): 64 min on 16 vCPUs (AMD EPYC).", "r²SCAN single point, with its SCF unconverged (12 atoms, 144 k-points, spin-polarised, cell with vacuum): 79 min on 4 vCPUs (Intel Xeon 6975P-C).", "r²SCAN single point (12 atoms, 144 k-points, spin-polarised, cell with vacuum): 7.4 min on one H100 GPU.", "r²SCAN single point (24 atoms, 72 k-points, spin-polarised, cell with vacuum): 52 min on 16 vCPUs (Intel Xeon).", "r²SCAN single point, 4 runs (spin-polarised): from 79 s (4 atoms, 2,016 k-points) to 3.9 min (8 atoms, 1,008 k-points) on 4 vCPUs (Intel Xeon), summing to 8.4 min.", "r²SCAN single point, 2 runs (16 atoms, spin-polarised, cell with vacuum): 59 s (81 k-points) and 3.9 min (108 k-points) on 16 vCPUs (Intel Xeon).", "r²SCAN relaxation in a fixed cell, 2 runs (16 atoms, spin-polarised, cell with vacuum): 57 s (36 k-points, 5 steps) and 4.1 min (48 k-points, 6 steps) on 16 vCPUs (Intel Xeon).", "Together these used 43 vCPU-hours and 17 min of an H100.", "These runs were for 4 cuts of its faces together."]}}